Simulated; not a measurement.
{"formula": "LiH2PO2", "space_group": "C2/m", "property": "relaxed structure and formation energy", "method": {"name": "r²SCAN+rVV10", "program": "dft", "known_error": "On layered crystals in our tests, it missed measured formation enthalpies by 0.08 eV per atom and volumes by 1.9% on average. Its competing phases and elements may have used one too. Put on one zero, their energies agreed within 0.13 meV per atom in nine of ten, but about one magnetic run in fifty ended in another state."}, "notes": ["The hull is built from a list of measured and predicted phases of these elements, in the same method. Most of those were relaxed by a learned potential and then loosely by DFT, which in a few left the potential's cell as it was.", "The formation energy leaves out zero-point energy, which matters with so much hydrogen.", "A label such as O1 counts that element's sites, in the structure's order.", "The formation energy is relative to bcc Li, H₂ molecules, black P (measured enthalpies usually start from red P or else from white P, which lies higher) and O₂ molecules.", "Our list of phases has no other structure of this formula, so none was compared.", "The gap in r²SCAN+rVV10 is typically 20 to 30% too narrow, by our tests."], "structure": {"cell": {"a": 9.424, "b": 5.246, "c": 6.294, "beta": 110.16}, "sites": [["Li", "4g", 0, 0.2502, 0], ["H", "8j", 0.1462, 0.2115, 0.5696], ["P", "4i", 0.1872, 0, 0.7172], ["O", "4i", 0.0892, 0, 0.8628], ["O", "4i", 0.3567, 0, 0.8311]], "relaxed_in": "r²SCAN+rVV10", "before_relaxation": {"source": "a measured one from the Crystallography Open Database", "space_group": "C2/m", "cell": {"a": 9.356, "b": 5.311, "c": 6.543, "beta": 108.26}, "sites": [["Li", "4g", 0, 0.2503, 0], ["H", "8j", 0.154, 0.183, 0.581], ["P", "4i", 0.1917, 0, 0.7319], ["O", "4i", 0.0844, 0, 0.8565], ["O", "4i", 0.3562, 0, 0.8444]]}}, "values": {"formation_energy_eV_per_atom": -1.488, "energy_above_hull_meV_per_atom": 55, "cohesive_energy_eV_per_atom": 4.08, "band_gap_eV": 5.63, "gap_is_direct": false, "least_direct_gap_eV": 5.7, "density_g_per_cm3": 1.64, "volume_Å3_per_atom": 12.17, "magnetic_order": "none", "dimensions_of_bonding": 2, "is_polar": false, "nearest_neighbours_Å": {"H–P": 1.41, "P–O": 1.51, "Li–O": 1.92}, "neighbours": {"Li": "4 O at 1.92 Å [LiO₄ tetrahedron, angles 94 to 124°]", "H": "1 P at 1.41 Å", "P": "2 H at 1.41 Å and 2 O at 1.51 Å (O–P–O 119°)", "O1": "1 P at 1.51 Å and 2 Li at 1.92 Å", "O2": "1 P at 1.51 Å and 2 Li at 1.92 Å"}, "shortest_distances_of_other_pairs_Å": {"Li–Li": 2.62}, "lowest_mixture_of_other_formulas": [{"formula": "PH3", "space_group": "Pnma", "share_of_atoms": 0.333, "formation_energy_eV_per_atom": -0.027, "structure_is_from": "our own calculations"}, {"formula": "Li3PO4", "space_group": "Pmn2_1", "share_of_atoms": 0.333, "formation_energy_eV_per_atom": -2.618, "structure_is_from": "the Materials Project"}, {"formula": "LiH2PO4", "space_group": "Pna2_1", "share_of_atoms": 0.333, "formation_energy_eV_per_atom": -1.984, "structure_is_from": "the Materials Project"}], "energy_above_that_mixture_meV_per_atom": 55}, "measured": ["Measured at an unlisted temperature: a = 9.356 Å, b = 5.311 Å, c = 6.543 Å and β = 108.26° (Naumov et al., Acta Crystallographica C, 2004; COD 2014097). The relaxed volume is 5.4% smaller. In the measured cell, the relaxed fractional coordinates put every atom but H within 0.10 Å of its measured place, and every H within 0.18 Å. A measured place of H is often rough, above all where it was found with X-rays, which hardly see H and put it too near the atom that it is bonded to.", "Measured: volume 12.86 Å³/atom (293 K, diffraction)."], "notes_on_the_results": {"notes": ["DFT reaches this structure both by itself and after a learned potential has taken the relaxation's first steps. No distortion of lower symmetry was looked for, except any that an order of spins or orbitals brings, so the crystal may be unstable against one.", "Its volume ends 5% smaller than in the measured structure from which it began. The calculation leaves out thermal and zero-point expansion.", "Through its 4 O, Li shares edges with 2 Li, and corners with 4 P. Through its 2 H and 2 O, P shares corners with 4 Li.", "The strongest bonds, judged by their lengths, form layers, and the shortest contact between those is H–H at 2.44 Å. Between atoms other than H it is P–P at 3.64 Å.", "No moments survive from a start with parallel spins.", "The band gap is indirect, from a point near k = (0.34, 0, 0.18) to the zone-boundary point k = (1, 0, 0). The least direct gap lies at a point near k = (0.18, 0, 0.41). Here k is in the reciprocal axes of the conventional cell."]}, "run_times": {"relaxation_and_ground_state": ["r²SCAN+rVV10 single point, 2 runs (12 atoms, 72 k-points, spin-polarised): 7 to 9 s each on 4 vCPUs (AMD EPYC).", "r²SCAN+rVV10 relaxation, 2 runs (12 atoms): 8 s (280 k-points, 2 steps) and 9 s (72 k-points, 10 steps) on 16 vCPUs (AMD EPYC).", "r²SCAN+rVV10 relaxation, 2 runs (12 atoms, 45 k-points): 9 s (6 steps) and 11 s (7 steps) on 4 vCPUs (AMD EPYC).", "r²SCAN+rVV10 single point with band energies (12 atoms, 72 k-points, bands at 115 k-points): 7 s on 16 vCPUs (AMD EPYC).", "r²SCAN+rVV10 single point with band energies, 3 runs (12 atoms, 72 k-points): from 5 s to 7 s (both of those: bands at 22 k-points) on 4 vCPUs (AMD EPYC), summing to 18 s.", "Together these used 10 vCPU-minutes."]}}